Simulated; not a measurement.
{"formula": "Pd6Cu5Sn", "space_group": "Cmmm", "property": "optical response and colour of a metal", "method": {"name": "r²SCAN", "program": "dft", "known_error": "In our tests on 21 metals, its reflectance near 633 nm missed the measured one by 4 percentage points in the median, but by 19 to 28 in copper, TiN and AuAl₂, and in an earlier test by 38 in VN."}, "notes": ["The spectrum is that of independent particles, without local fields or spin–orbit coupling. The free electrons' damping isn't calculated, but taken as 0.1 eV. The transitions between bands are smeared by 0.1 eV, and their lifetimes, which would smooth peaks and dips, are left out.", "A reflectance is a flat surface's at normal incidence, and the colour is that of its mirror reflection in daylight. They and ε are means over polarisations. The film is free-standing and has that mean ε, and the sunlight is AM1.5G. The sphere is far smaller than the wavelength, and a value for a range is a mean over photon energy.", "r²SCAN puts the filled d bands of Cu too high, so any transitions from them begin too low, in a true metal by some tenths of an eV.", "The lowest plasmon is taken as the first energy at which ε₁ rises through zero with an ε₂ under 2, or under 5 if that zero is sharp."], "structure": {"cell": {"a": 4.289, "b": 12.827, "c": 6.055}, "sites": [["Pd", "4k", 0, 0, 0.2424], ["Pd", "8n", 0, 0.3311, 0.2445], ["Cu", "2b", 0.5, 0, 0], ["Cu", "4i", 0, 0.1663, 0], ["Cu", "4j", 0, 0.1705, 0.5], ["Sn", "2c", 0.5, 0, 0.5]], "relaxed_in": "r²SCAN", "starting_structure": "a calculated one from the Open Quantum Materials Database"}, "values": {"unscreened_plasma_energy_of_free_electrons_eV": 4.7, "least_unscreened_plasma_energy_over_polarisations_eV": 4.54, "polarisation_of_plasmon_and_onset": "none, as they are those of the mean ε", "lowest_plasmon_eV": null, "interband_onset_eV": null, "reflectance_percent": {"450 nm": 52, "550 nm": 60, "633 nm": 64, "650 nm": 65}, "permittivity_at_633_nm": {"ε1": -9.4, "ε2": 17}, "interband_ε2": {"0.5 eV": 49, "0.75 eV": 41, "1 eV": 38, "1.25 eV": 33, "1.5 eV": 25, "2 eV": 16, "3 eV": 9.9, "5 eV": 5.5}, "plasmonic_quality_−ε1/ε2_at_633_nm": 0.55, "colour_CIELAB": {"L*": 82, "a*": 1, "b*": 7, "C*": 7}, "sunlight_absorbed_by_an_opaque_piece_percent": 35, "daylight_through_a_10_nm_film_percent": 29, "width_of_hyperbolic_range_eV": 0.0, "absorption_of_a_small_sphere_in_water_um2_per_um3": {"400 to 700 nm": 21, "700 to 1350 nm": 4.6}, "mean_interband_ε2_from_800_to_2500_nm": 36}, "ground_state": {"method": "r²SCAN", "program": "dft", "energy_above_hull_meV_per_atom": 0, "magnetic_order": "none"}, "notes_on_the_results": {"notes": ["The free electrons' plasma energy is 4.70 eV (4.9 along a, 4.5 along b and 4.7 along c). The mean ε₁ first rises through zero at 4.65 eV, but with an ε₂ of 5.2 that is too damped to count as a plasmon. The mean ε has no plasmon up to 24 eV.", "The mean ε₂ of the transitions between bands is already over 1 at 0.3 eV, the lowest energy that is looked at, so no onset is given.", "The absorption of a small sphere of it in water has no strong, clear peak between 0.5 and 5 eV, but rises to 65 μm² per μm³ by 5 eV. The sphere's plasmon needs ε₁ near −3.5 and a small ε₂.", "From 6.69 eV to 6.92 eV, ε₁ is negative for one polarisation and positive for another, and that is the widest of several such stretches. But to count as hyperbolic it has to be larger in size than ε₂ in both, and no such range is 0.05 eV wide. Within that stretch it comes nearest at 6.75 eV, where ε is −0.05 + 3.8i along a, −0.06 + 3.7i along b and 0.06 + 3.8i along c."]}, "run_times": {"this_property": ["r²SCAN single point with independent-particle optics (12 atoms, 360 k-points, 180-point k-mesh for the optics, 193 bands, k·p interpolation between the k-points): 4.1 min on 4 vCPUs (AMD EPYC)."]}}